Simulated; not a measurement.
{"formula": "CaCuO(AsO4)", "space_group": "P2_12_12_1", "property": "spin–orbit splittings at the band edges", "method": {"name": "r²SCAN with spin–orbit coupling", "program": "dft", "known_error": "In our tests on 11 semiconductors with no atom heavier than tellurium, r²SCAN's split-off energies were typically 5% under the measured ones (in Carrier and Wei, arXiv:cond-mat/0403409), while its gaps are usually too narrow, and its spin splittings have had only one test against measurement (Sakano et al., arXiv:1205.3005)."}, "notes": ["The bands, and so the gap, were made self-consistent with spin–orbit coupling, with no atom moved.", "Coordinates of k are in the reciprocal axes of the conventional cell.", "The remaining notes are on the crystal's structure and ground state.", "In our tests on oxides and fluorides of Cu or Ag that is beyond divalent, the gap in r²SCAN was typically 45 to 65% narrower than HSE06's, which may itself be too wide."], "structure": {"cell": {"a": 5.605, "b": 7.595, "c": 9.42}, "sites": [["Ca", "4a", 0.0187, 0.2069, 0.1702], ["Cu", "4a", 0.2481, 0.7498, 1], ["As", "4a", 0.0182, 0.5564, 0.695], ["O", "4a", 0.0019, 0.1394, 0.4171], ["O", "4a", 0.0022, 0.3538, 0.6027], ["O", "4a", 0.0803, 0.7128, 0.5753], ["O", "4a", 0.2456, 0.4606, 0.3022], ["O", "4a", 0.2476, 0.9308, 0.2314]], "relaxed_in": "r²SCAN", "starting_structure": "a calculated one from the Alexandria database"}, "values": {"r²SCAN_gap_without_the_coupling_eV": 0.78, "r²SCAN_gap_with_the_coupling_eV": 0.77, "valence_top_at": "near k = (0, 0.33, 0)", "conduction_bottom_at": "zone-boundary point k = (0.5, 0, 0.5)", "valence_spin_splitting_meV": 3, "valence_spin_splitting_coefficient_α_eV_Å": "under 0.05", "conduction_spin_splitting_meV": 0}, "ground_state": {"method": "r²SCAN", "program": "dft", "energy_above_hull_meV_per_atom": 71, "magnetic_order": "none"}, "notes_on_the_results": {"notes": ["Without the coupling, neither edge is a threefold level that lies clear of the other bands, so no split-off energy is given.", "Spins at the valence edge: the band's two branches lie 3.1 meV apart. The edge lies 0.138 Å⁻¹ from the zone-boundary point k = (0, 0.5, 0), where time reversal makes them meet, and under 1 meV higher than the band there. Near that point they have no splitting that is linear in k, or one with a coefficient under 0.05 eV Å. The fit gives about 0.011, which is too small to be resolved here.", "Spins at the conduction edge: the band's two branches lie within 1 meV of each other. At the zone-boundary point k = (0.5, 0, 0.5) the level is fourfold, or nearly, so no one linear coefficient describes it."]}, "run_times": {"this_property": ["r²SCAN+SOC single point with band energies (32 atoms, 54 k-points, with a search for the band edges over many further k-points): 4.1 min on 16 vCPUs (Intel Xeon)."]}}